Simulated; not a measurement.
{"formula": "La2ZnAl3", "space_group": "Fmmm", "property": "orbital make-up of the electronic states", "method": {"name": "r²SCAN, with Löwdin's projections of the states", "program": "our DFT code", "known_error": "In our tests on 61 crystals, our DFT code and VASP agreed within 0.05 eV on a centre and 1 point on a share nine times in ten, but another choice of orbitals often changes a share by 10 to 60% of itself, and typically moves a centre by 0.1 eV, or by 0.3 for an early metal's d and 0.7 for a metal's p."}, "notes": ["Our DFT code projects the states on free atoms' orbitals, made orthogonal by Löwdin's method, and our own script averages over energy, so counts and shares are approximate.", "A shell's centre is the mean energy of the middle 80% of its filled states, over all its element's atoms, and its marks are the means around their 10% and 90% points. Its count includes its share of the bonds, so a formally empty shell has one too.", "In our tests against measurement (in arXiv:1505.05245 and arXiv:2007.11150), r²SCAN put the d states of Zn and Cd 1.6 to 3.2 eV too high.", "Energies are from the Fermi level, and states are counted down to −12 eV, or −17 for La 5d, Zn 3d and Al 3p. A shell may have gaps between its marks, so its centre is a mean and needn't be a level. Weight in a distant band can pull a mark far out, and the centre too.", "Densities of states are of both spins, and are converged to about 5%, except beside narrow peaks and in dips. Those at the Fermi level are averaged over about 0.1 eV, so beside a steep edge they take in its tail.", "The rest of the states lies in shells that aren't named, such as most elements' outer s, or in no orbital, as between the atoms. Most metals' empty p shells aren't projected on, so their neighbours' counts and shares take in part of that weight.", "The d shell of La is wide enough to take in part of the neighbours' states, so its weight in the filled states and at the Fermi level can be too high.", "The f shell of La is empty in the free atom, so its count is mixed in from other states, and its weight in the filled states and at the Fermi level depends much on the projection."], "values": {"filled_shells": {"La 5d": {"electrons_per_atom": 2.4, "centre_eV": -1.7, "lower_mark_eV": -5.4, "upper_mark_eV": -0.2}, "La 4f": {"electrons_per_atom": 0.1, "centre_eV": -1.36, "lower_mark_eV": -4.1, "upper_mark_eV": -0.2}, "Zn 3d": {"electrons_per_atom": 9.9, "centre_eV": -7.28, "lower_mark_eV": -7.4, "upper_mark_eV": -7.2}, "Al 3p": {"electrons_per_atom": 2.4, "centre_eV": -2.01, "lower_mark_eV": -6.2, "upper_mark_eV": -0.4}}, "states_at_the_fermi_level_per_eV_per_atom": 0.63, "mean_states_per_eV_per_atom_in_ranges_from_the_fermi_level": {"−1.5 to 0 eV": 0.75, "−0.3 to 0 eV": 0.78, "0 to 0.3 eV": 0.6, "0 to 1.5 eV": 0.46}, "shares_at_the_fermi_level_percent": {"La 5d": 60, "Al 3p": 26, "La 4f": 4, "the rest": 9}, "states_at_the_fermi_level_per_eV_per_atom_of_its_element": {"La 5d": 1.14, "La 4f": 0.068, "Zn 3d": 0.014, "Al 3p": 0.33}}, "structure": {"cell": {"a": 8.034, "b": 9.193, "c": 15.891}, "sites": [["La", "8f", 0.25, 0.25, 0.25], ["La", "8g", 0.2458, 0, 0], ["Zn", "8i", 0, 0, 0.1673], ["Al", "8i", 0, 0, 0.3326], ["Al", "16m", 0, 0.2492, 0.4161]], "relaxed_in": "r²SCAN", "starting_structure": "a calculated one from the Alexandria database"}, "ground_state": {"method": "r²SCAN", "program": "our DFT code", "energy_above_hull_meV_per_atom": 37, "magnetic_order": "none"}, "notes_on_the_results": {"notes": ["Within 1.5 eV of the Fermi level the density of states, per eV and atom and averaged over about 0.1 eV, is highest (0.90) at −0.25 eV. It stays above half of that from −1.98 to +0.72 eV, which reaches beyond those 1.5 eV. Within 1.5 eV of the Fermi level it is lowest (0.30) at +1.10 eV."]}, "run_times": {"this_property": ["Our DFT code, r²SCAN single point with density of states (12 atoms, 7×7×7 k-mesh, 12×12×12 k-mesh for the density of states): 57 s on 16 vCPUs (AMD EPYC)."]}}